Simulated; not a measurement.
{"material": "amorphous SiO₂/largely crystalline HfO₂ with an oxide layer of 50% Al and 50% P", "family": "dipole layers between amorphous silica and largely crystalline hafnia", "design": {"dopant": "P", "codopant": "Al", "share": 50}, "added_cations_1e14_per_cm2": {"Al": 3.63, "P": 3.63}, "method": "Learned potentials made this structure. NEP89 quenched the two films, and PET-MAD relaxed them, and then, with every mass set to 25 u, melted the middle of the stack at 5000 K, held it at 3200 K for 4.5 ps, cooled it to 1400 K in 9 ps and then to 100 K, and relaxed it. r²SCAN at 500 eV (PAW, Γ point, dipole correction) then relaxed it for up to 12 steps, towards 0.12 eV/Å. Atoms tagged 0 stayed where the potentials put them, and those tagged 2 moved as one body. The undoped stacks' and crystalline oxides' values were calculated beforehand in the DFT code, with the same PAW files. A threshold shift is the vacuum step of a blank, which is the same stack with a layer of HfO₂, less this stack's. In trials with P alone, no chain of bonds joined the silica to the hafnia in 3 of 16 cells. The shift of such a cell is that of two separate faces with the oxide between them, and not of a bonded gate stack.", "check_against_measurements": "This method missed its check: for six elements, differences between mean shifts were 0.32 V off, where 0.25 was allowed and predicting no change gives 0.44. That supports a large change's direction, and not its size. The other quantities are unchecked. Measured with Al alone, in other stacks: +40 mV for each 10¹⁴/cm² (Suarez-Segovia et al., IEEE Electron Device Letters), and +0.12 V for 0.56 nm of its oxide (Zheng et al., IEEE Transactions on Electron Devices, 2022). No measured shift was compared for P.", "limits": "There is no silicon channel, gate metal or fixed charge, and the layer was put at the interface by hand. The potentials have no explicit long-range electrostatics. PET-MAD's energies favour large dipoles more than r²SCAN's do, so it probably exaggerates differences between layers. The slab's free faces can set its gap. The melt's height is fixed by an assumed volume for each oxide, which the added thickness mostly repeats.", "note": "This is one small glass. Its step scatters from glass to glass by 0.6 to 1.2 V, depending on the layer, so only the mean of many is a prediction. A state's shares are as the DFT code divides it among the atoms, and another division would give other shares.", "zero_of_the_shifts": "The blank only adds HfO₂ to HfO₂, which should shift nothing, yet its vacuum step lies 0.26 ± 0.05 V from that of the stack with no layer, for an unknown cause. So the zero of these shifts is unsure by about that much, and those from the blank were mostly more negative than the measured ones. This layer's mean shift is negative from the blank and positive from the stack with no layer, so the calculation doesn't show which way it moves a threshold.", "threshold_shift_of_all_cells_V": {"mean": -0.025, "standard_error": 0.11, "cells": 124, "mean_from_the_stack_with_no_layer": 0.246}, "r2SCAN": {"vacuum_step_hafnia_less_silica_eV": -2.44, "slab_gap_eV": 3.6, "highest_filled_state_shares": {"Si": 0.03, "O": 0.95, "Hf": 0.0, "P": 0.0, "Al": 0.02}, "lowest_empty_state_shares": {"Si": 0.0, "O": 0.45, "Hf": 0.55, "P": 0.0, "Al": 0.0}, "threshold_shift_V": 0.96, "largest_force_left_eV_per_angstrom": 0.108, "dopants": {"Al": {"effective_coordination_number": 4.21, "oxygen_bond_angstrom": 1.772, "share_of_its_oxygens_on_Si": 0.13, "share_of_its_oxygens_on_Hf": 0.6}, "P": {"effective_coordination_number": 3.96, "oxygen_bond_angstrom": 1.536, "share_of_its_oxygens_on_Si": 0.06, "share_of_its_oxygens_on_Hf": 0.69}}, "Si_O_Si_bridges": 46, "oxygens_on_one_Si": 4, "O_O_bonds": 0}, "structure_from_the_learned_potentials": {"cell_angstrom": [10.5, 10.5, 30.0], "elements": "Si O Si O O O O O O Si O O Si O O O Si O O O Si O O O Si O O O O O Si O Si Si Si Si Si Si O O O O O Si Si O O O Si O O Si O Si Si O O Si O Si O O O O Si O O O O O Si O O Hf O O O O O O O O Hf Hf O Hf O O Hf O O O O O O O O O Hf Hf Hf Hf Hf Hf Hf O Hf O O O O O Hf Hf Hf Hf O O O Hf O O O Hf O O O Hf O O O O O Hf Hf O O O O Hf O Hf O O P O O O Al O O O O O Al P O P P O O O O Al O O O Al", "tags": "001010011000010001111111000001010000111000110110110101100110010001101110211221221112112121212112221212111221111211212211222211222212122112121221111111111111111111111111", "positions_angstrom": [[4.132, 8.754, 6.199], [2.688, 8.373, 5.498], [10.016, 9.385, 12.254], [7.721, 10.191, 6.56], [8.697, 8.453, 12.46], [3.812, 10.216, 6.807], [1.936, 1.716, 6.318], [3.838, 3.215, 10.282], [3.552, 9.166, 12.625], [5.612, 3.394, 6.911], [0.353, 2.418, 8.408], [10.269, 0.332, 6.914], [8.254, 7.881, 8.735], [9.268, 2.726, 10.609], [8.756, 3.938, 8.17], [3.432, 5.638, 8.618], [9.342, 2.672, 9.001], [1.688, 2.135, 10.951], [2.356, 6.844, 12.368], [6.191, 2.373, 10.974], [3.586, 7.791, 11.789], [5.698, 4.912, 10.903], [6.005, 2.964, 13.643], [1.311, 6.249, 10.098], [0.407, 1.832, 6.869], [3.043, 1.366, 8.587], [9.001, 9.326, 8.718], [4.945, 4.82, 6.488], [0.233, 7.231, 5.819], [0.617, 8.508, 11.439], [9.237, 6.753, 6.257], [3.31, 7.93, 10.181], [8.638, 3.799, 6.543], [2.546, 6.866, 9.242], [3.883, 5.871, 7.062], [1.753, 7.31, 6.345], [0.935, 6.908, 11.529], [6.348, 1.888, 12.532], [3.761, 0.57, 10.837], [9.83, 2.774, 6.042], [2.514, 5.866, 6.167], [5.71, 3.415, 8.515], [10.484, 2.024, 12.883], [1.562, 2.146, 12.569], [7.04, 8.724, 6.341], [5.071, 5.439, 13.595], [0.037, 9.828, 13.717], [8.46, 1.379, 8.523], [5.414, 3.524, 10.131], [9.693, 0.156, 11.302], [4.424, 7.41, 7.087], [8.544, 6.992, 11.77], [5.634, 8.903, 5.537], [5.802, 5.851, 12.245], [9.303, 1.636, 11.831], [9.16, 6.843, 7.88], [8.917, 5.226, 5.83], [3.054, 1.825, 10.113], [8.129, 7.263, 10.21], [3.354, 1.25, 7.019], [6.888, 8.104, 7.863], [10.01, 6.245, 11.973], [7.098, 3.296, 6.246], [4.581, 2.198, 6.507], [8.854, 0.055, 7.673], [2.619, 1.04, 13.148], [7.922, 1.504, 12.635], [1.863, 7.658, 7.964], [7.399, 6.112, 12.464], [5.093, 7.255, 11.855], [3.851, 0.225, 12.409], [8.114, 7.74, 5.595], [9.131, 1.532, 24.448], [0.362, 9.999, 15.642], [7.306, 4.571, 20.85], [6.322, 1.53, 24.498], [9.132, 5.035, 24.446], [5.066, 6.401, 19.859], [1.392, 3.281, 22.687], [3.887, 8.531, 24.449], [2.841, 7.79, 17.844], [8.54, 0.611, 18.194], [3.266, 5.97, 19.152], [10.426, 10.279, 24.075], [8.274, 1.525, 20.796], [5.276, 3.707, 20.784], [3.882, 1.537, 24.444], [5.496, 1.806, 20.787], [7.76, 1.532, 22.976], [3.957, 9.538, 16.368], [3.923, 6.78, 22.49], [8.161, 8.821, 18.543], [9.138, 8.533, 24.449], [1.861, 8.487, 15.576], [2.384, 4.468, 18.202], [3.879, 5.035, 24.45], [6.321, 5.03, 24.5], [3.917, 3.288, 22.49], [8.846, 3.358, 20.238], [5.176, 6.781, 24.075], [3.758, 2.832, 17.366], [2.511, 5.033, 22.974], [1.697, 3.274, 19.802], [10.3, 6.525, 20.685], [6.51, 7.725, 19.532], [6.642, 3.282, 22.686], [10.429, 6.782, 24.071], [10.221, 2.753, 18.705], [10.436, 1.394, 16.369], [5.121, 1.739, 16.154], [2.638, 1.741, 20.826], [9.168, 3.28, 22.492], [9.432, 3.284, 16.621], [1.406, 8.944, 19.266], [7.759, 5.032, 22.975], [4.256, 0.292, 20.288], [9.171, 10.28, 22.491], [1.073, 5.032, 24.497], [8.024, 4.065, 18.41], [8.937, 10.144, 20.239], [1.072, 1.53, 24.502], [6.328, 8.533, 24.501], [6.646, 10.281, 22.683], [5.172, 3.282, 24.073], [0.259, 0.271, 19.682], [2.074, 2.008, 18.269], [6.647, 6.783, 22.689], [5.179, 10.28, 24.074], [1.395, 10.282, 22.687], [3.922, 10.278, 22.492], [7.719, 8.522, 20.936], [9.172, 6.783, 22.489], [9.048, 9.435, 16.286], [2.514, 8.533, 22.975], [2.508, 1.532, 22.976], [1.153, 9.994, 17.546], [0.065, 4.468, 20.585], [1.398, 6.783, 22.681], [1.507, 6.854, 19.724], [10.422, 3.28, 24.075], [10.293, 8.514, 20.464], [7.764, 8.532, 22.976], [1.079, 8.53, 24.498], [2.803, 9.264, 20.515], [8.09, 9.873, 17.405], [0.28, 3.945, 15.236], [4.067, 7.142, 15.788], [6.986, 6.41, 17.86], [6.049, 3.052, 15.364], [6.684, 9.956, 16.848], [5.361, 0.607, 12.846], [5.443, 9.318, 19.527], [8.931, 6.256, 19.283], [4.888, 4.253, 16.081], [4.196, 5.528, 15.064], [3.161, 8.233, 16.353], [9.209, 5.437, 16.875], [1.766, 3.881, 14.878], [8.24, 5.58, 18.035], [2.444, 5.23, 15.029], [1.935, 3.539, 13.348], [2.879, 4.763, 20.776], [4.694, 3.77, 18.941], [0.527, 1.146, 18.098], [2.476, 2.816, 15.701], [4.342, 0.956, 18.372], [7.742, 2.994, 15.844], [5.1, 0.198, 16.975]]}, "structure_after_r2SCAN": {"cell_angstrom": [10.5, 10.5, 30.0], "elements": "Si O Si O O O O O O Si O O Si O O O Si O O O Si O O O Si O O O O O Si O Si Si Si Si Si Si O O O O O Si Si O O O Si O O Si O Si Si O O Si O Si O O O O Si O O O O O Si O O Hf O O O O O O O O Hf Hf O Hf O O Hf O O O O O O O O O Hf Hf Hf Hf Hf Hf Hf O Hf O O O O O Hf Hf Hf Hf O O O Hf O O O Hf O O O Hf O O O O O Hf Hf O O O O Hf O Hf O O P O O O Al O O O O O Al P O P P O O O O Al O O O Al", "tags": "001010011000010001111111000001010000111000110110110101100110010001101110211221221112112121212112221212111221111211212211222211222212122112121221111111111111111111111111", "positions_angstrom": [[4.132, 8.754, 6.199], [2.688, 8.373, 5.498], [10.109, 9.387, 12.192], [7.721, 10.191, 6.56], [8.767, 8.497, 12.424], [3.812, 10.216, 6.807], [1.936, 1.716, 6.318], [3.864, 3.221, 10.307], [3.58, 9.172, 12.614], [5.612, 3.394, 6.911], [0.353, 2.418, 8.408], [10.269, 0.332, 6.914], [8.254, 7.881, 8.735], [9.28, 2.732, 10.611], [8.756, 3.938, 8.17], [3.432, 5.638, 8.618], [9.342, 2.672, 9.001], [1.698, 2.15, 10.936], [2.375, 6.846, 12.367], [6.222, 2.359, 10.936], [3.6, 7.793, 11.778], [5.78, 4.929, 10.829], [6.217, 2.993, 13.567], [1.336, 6.209, 10.098], [0.407, 1.832, 6.869], [3.043, 1.366, 8.587], [9.001, 9.326, 8.718], [4.945, 4.82, 6.488], [0.233, 7.231, 5.819], [0.662, 8.484, 11.358], [9.237, 6.753, 6.257], [3.307, 7.935, 10.177], [8.638, 3.799, 6.543], [2.546, 6.866, 9.242], [3.883, 5.871, 7.062], [1.753, 7.31, 6.345], [0.963, 6.889, 11.514], [6.409, 1.86, 12.478], [3.755, 0.581, 10.837], [9.83, 2.774, 6.042], [2.514, 5.866, 6.167], [5.71, 3.415, 8.515], [10.504, 2.065, 12.887], [1.581, 2.165, 12.546], [7.04, 8.724, 6.341], [5.13, 5.373, 13.481], [0.192, 9.811, 13.638], [8.46, 1.379, 8.523], [5.439, 3.522, 10.117], [9.844, 0.18, 11.257], [4.424, 7.41, 7.087], [8.584, 7.025, 11.76], [5.634, 8.903, 5.537], [5.859, 5.866, 12.164], [9.354, 1.621, 11.805], [9.16, 6.843, 7.88], [8.917, 5.226, 5.83], [3.066, 1.842, 10.103], [8.136, 7.269, 10.211], [3.354, 1.25, 7.019], [6.888, 8.104, 7.863], [10.034, 6.256, 11.975], [7.098, 3.296, 6.246], [4.581, 2.198, 6.507], [8.854, 0.055, 7.673], [2.603, 1.028, 13.15], [7.956, 1.356, 12.549], [1.863, 7.658, 7.964], [7.433, 6.161, 12.46], [5.109, 7.261, 11.823], [3.854, 0.234, 12.402], [8.114, 7.74, 5.595], [9.451, 1.563, 24.337], [0.692, 10.069, 15.504], [7.612, 4.596, 20.74], [6.642, 1.561, 24.388], [9.452, 5.065, 24.335], [5.382, 6.442, 19.712], [1.712, 3.312, 22.576], [4.207, 8.562, 24.338], [3.134, 7.843, 17.745], [8.889, 0.654, 18.087], [3.571, 6.012, 19.041], [10.746, 10.31, 23.964], [8.598, 1.561, 20.692], [5.592, 3.706, 20.674], [4.202, 1.568, 24.333], [5.824, 1.808, 20.706], [8.079, 1.562, 22.864], [4.317, 9.538, 16.269], [4.243, 6.811, 22.379], [8.489, 8.86, 18.432], [9.458, 8.564, 24.338], [2.192, 8.555, 15.464], [2.707, 4.504, 18.103], [4.199, 5.065, 24.339], [6.641, 5.061, 24.389], [4.237, 3.319, 22.378], [9.17, 3.394, 20.141], [5.496, 6.812, 23.964], [4.056, 2.83, 17.25], [2.831, 5.063, 22.862], [2.017, 3.309, 19.691], [10.629, 6.563, 20.583], [6.849, 7.746, 19.413], [6.962, 3.312, 22.575], [10.749, 6.812, 23.96], [10.528, 2.772, 18.632], [10.738, 1.435, 16.268], [5.439, 1.76, 16.066], [2.971, 1.776, 20.721], [9.488, 3.311, 22.381], [9.69, 3.29, 16.559], [1.716, 8.979, 19.158], [8.079, 5.062, 22.864], [4.586, 0.31, 20.165], [9.491, 10.311, 22.38], [1.392, 5.063, 24.386], [8.337, 4.097, 18.312], [9.266, 10.18, 20.128], [1.392, 1.561, 24.392], [6.648, 8.564, 24.39], [6.965, 10.311, 22.572], [5.491, 3.312, 23.962], [0.588, 0.306, 19.598], [2.367, 2.036, 18.167], [6.967, 6.814, 22.578], [5.499, 10.31, 23.962], [1.715, 10.313, 22.576], [4.242, 10.309, 22.381], [8.028, 8.557, 20.83], [9.492, 6.814, 22.378], [9.395, 9.476, 16.184], [2.834, 8.563, 22.864], [2.828, 1.563, 22.865], [1.439, 10.022, 17.443], [0.384, 4.512, 20.495], [1.718, 6.814, 22.57], [1.827, 6.895, 19.632], [10.742, 3.311, 23.964], [10.598, 8.543, 20.359], [8.084, 8.562, 22.865], [1.398, 8.561, 24.387], [3.118, 9.299, 20.398], [8.436, 9.913, 17.293], [0.532, 3.961, 15.218], [4.338, 7.135, 15.714], [7.31, 6.436, 17.735], [6.324, 3.087, 15.273], [7.033, 10.02, 16.738], [5.346, 0.66, 12.856], [5.778, 9.339, 19.411], [9.224, 6.291, 19.201], [5.159, 4.275, 16.012], [4.408, 5.521, 15.003], [3.473, 8.268, 16.254], [9.55, 5.47, 16.799], [1.999, 3.887, 14.815], [8.563, 5.616, 17.936], [2.666, 5.235, 14.984], [2.054, 3.554, 13.28], [3.194, 4.806, 20.67], [4.982, 3.73, 18.855], [0.822, 1.166, 17.998], [2.759, 2.816, 15.588], [4.634, 0.955, 18.262], [8.012, 3.04, 15.753], [5.434, 0.217, 16.873]]}, "run_times": ["melt and quench of 2 cells with the learned potential PET-MAD, 64 runs (168 atoms): 2,604 to 7,128 s each on 4 vCPUs (AMD EPYC, Intel Xeon).", "r²SCAN relaxation, 127 runs (168 atoms): 114 to 1,436 s each on 16 vCPUs (AMD EPYC, Intel Xeon).", "HSE06 single point, 4 runs (168 atoms): 409 to 771 s each on 16 vCPUs (AMD EPYC, Intel Xeon)."]}